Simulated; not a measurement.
{"material": "amorphous SiO₂/largely crystalline HfO₂ with an oxide layer of 50% Al and 50% Lu", "family": "dipole layers between amorphous silica and largely crystalline hafnia", "design": {"dopant": "Al", "codopant": "Lu", "share": 50}, "added_cations_1e14_per_cm2": {"Al": 3.63, "Lu": 3.63}, "method": "Learned potentials made this structure. NEP89 quenched the two films, and PET-MAD relaxed them, and then, with every mass set to 25 u, melted the middle of the stack at 5000 K, held it at 3200 K for 4.5 ps, cooled it to 1400 K in 9 ps and then to 100 K, and relaxed it. r²SCAN at 500 eV (PAW, Γ point, dipole correction) then relaxed it for up to 12 steps, towards 0.12 eV/Å. Atoms tagged 0 stayed where the potentials put them, and those tagged 2 moved as one body. The undoped stacks' and crystalline oxides' values were calculated beforehand in the DFT code, with the same PAW files. A threshold shift is the vacuum step of a blank, which is the same stack with a layer of HfO₂, less this stack's.", "check_against_measurements": "This method missed its check: for six elements, differences between mean shifts were 0.32 V off, where 0.25 was allowed and predicting no change gives 0.44. That supports a large change's direction, and not its size. The other quantities are unchecked. Measured with Al alone, in other stacks: +40 mV for each 10¹⁴/cm² (Suarez-Segovia et al., IEEE Electron Device Letters), and +0.12 V for 0.56 nm of its oxide (Zheng et al., IEEE Transactions on Electron Devices, 2022). No measured shift was compared for Lu.", "limits": "There is no silicon channel, gate metal or fixed charge, and the layer was put at the interface by hand. The potentials have no explicit long-range electrostatics. PET-MAD's energies favour large dipoles more than r²SCAN's do, so it probably exaggerates differences between layers. The slab's free faces can set its gap. The melt's height is fixed by an assumed volume for each oxide, which the added thickness mostly repeats.", "note": "This is one small glass. Its step scatters from glass to glass by 0.6 to 1.2 V, depending on the layer, so only the mean of many is a prediction. A state's shares are as the DFT code divides it among the atoms, and another division would give other shares.", "zero_of_the_shifts": "The blank only adds HfO₂ to HfO₂, which should shift nothing, yet its vacuum step lies 0.26 ± 0.05 V from that of the stack with no layer, for an unknown cause. So the zero of these shifts is unsure by about that much, and those from the blank were mostly more negative than the measured ones. This layer's mean shift is negative from the blank and positive from the stack with no layer, so the calculation doesn't show which way it moves a threshold.", "threshold_shift_of_all_cells_V": {"mean": -0.135, "standard_error": 0.084, "cells": 128, "mean_from_the_stack_with_no_layer": 0.13}, "r2SCAN": {"vacuum_step_hafnia_less_silica_eV": -4.031, "slab_gap_eV": 2.484, "highest_filled_state_shares": {"Si": 0.03, "O": 0.86, "Hf": 0.0, "Lu": 0.11, "Al": 0.0}, "lowest_empty_state_shares": {"Si": 0.0, "O": 0.4, "Hf": 0.6, "Lu": 0.0, "Al": 0.0}, "threshold_shift_V": 1.949, "largest_force_left_eV_per_angstrom": 0.105, "dopants": {"Al": {"effective_coordination_number": 4.23, "oxygen_bond_angstrom": 1.808, "share_of_its_oxygens_on_Si": 0.65, "share_of_its_oxygens_on_Hf": 0.41}, "Lu": {"effective_coordination_number": 4.53, "oxygen_bond_angstrom": 2.161, "share_of_its_oxygens_on_Si": 0.63, "share_of_its_oxygens_on_Hf": 0.37}}, "Si_O_Si_bridges": 38, "oxygens_on_one_Si": 20, "O_O_bonds": 0}, "structure_from_the_learned_potentials": {"cell_angstrom": [10.5, 10.5, 29.0], "elements": "Si Si Si O O Si O Si O O O O O Si O Si O Si O O O Si O O Si O O O O O Si Si Si O Si Si O Si O O O O Si O Si O O O O O Si Si O O O Si Si O O O Si O O Si O O O O O O O O Hf O O O Hf O O O O O O O O O O O Hf Hf O O O O Hf O Hf Hf Hf Hf Hf O O O O Hf O Hf O Hf Hf O O O O Hf O O Hf O Hf Hf Hf O O Hf Hf O Hf Hf O O O O Hf O O O O O O O O O Lu O Lu O O O O Lu O Al O O Al Lu Al O O Al O O", "tags": "10000010011110101010001000001111110011000001101000111111111011110110100012221221221222211111122111212121121212221121112221122111221221211122122111111111111111111111", "positions_angstrom": [[1.769, 7.97, 13.866], [4.351, 6.326, 9.045], [2.448, 8.462, 8.196], [2.838, 4.144, 6.356], [7.627, 9.33, 5.498], [5.653, 1.527, 7.945], [5.162, 0.736, 9.251], [7.677, 0.293, 6.192], [6.146, 0.677, 6.626], [1.61, 5.147, 13.027], [7.648, 3.179, 14.225], [3.87, 6.267, 10.556], [4.44, 9.298, 11.007], [7.079, 5.138, 6.298], [8.536, 0.465, 12.318], [1.261, 4.443, 6.606], [0.546, 6.535, 10.438], [0.442, 7.311, 6.546], [4.882, 1.607, 13.895], [1.574, 8.473, 6.812], [0.241, 3.421, 5.804], [9.214, 2.897, 6.121], [9.175, 5.461, 12.448], [8.537, 1.519, 5.462], [8.112, 7.9, 6.128], [5.745, 7.101, 8.886], [7.882, 7.853, 7.749], [10.353, 6.924, 7.997], [9.516, 4.702, 9.817], [5.921, 7.041, 13.177], [0.743, 8.127, 10.798], [9.648, 0.286, 11.182], [6.41, 6.106, 16.546], [6.276, 4.734, 15.744], [7.291, 6.694, 8.738], [4.309, 4.074, 7.034], [6.004, 9.636, 14.391], [6.543, 8.09, 14.212], [3.362, 9.729, 8.544], [4.557, 2.524, 7.347], [8.149, 4.062, 5.737], [8.451, 0.153, 7.61], [8.473, 1.536, 8.479], [10.007, 9.168, 11.016], [3.979, 10.353, 9.907], [7.405, 5.312, 7.89], [1.506, 8.624, 9.503], [3.285, 7.091, 8.11], [7.002, 2.208, 8.548], [9.685, 7.836, 5.694], [5.507, 0.597, 14.959], [8.485, 5.268, 10.97], [8.007, 6.657, 10.186], [0.481, 1.094, 11.653], [7.146, 4.448, 11.285], [9.484, 8.288, 14.663], [2.081, 1.312, 11.838], [9.123, 1.053, 9.862], [2.839, 0.83, 10.515], [4.376, 4.826, 8.469], [2.757, 4.027, 13.115], [1.659, 8.935, 15.155], [2.413, 2.893, 12.009], [0.141, 5.636, 9.081], [0.984, 4.418, 8.225], [4.272, 4.529, 13.072], [3.174, 7.277, 13.994], [9.368, 2.627, 7.719], [9.829, 9.881, 14.72], [7.318, 6.586, 5.564], [1.026, 5.926, 5.968], [5.529, 4.662, 6.109], [1.325, 9.929, 19.369], [3.72, 6.409, 21.716], [6.208, 1.163, 23.475], [3.72, 9.909, 21.717], [6.406, 2.913, 19.373], [6.25, 6.41, 21.518], [1.003, 6.405, 21.539], [5.072, 4.688, 19.828], [6.207, 4.661, 23.472], [3.408, 1.156, 23.536], [5.149, 1.167, 19.819], [8.647, 8.157, 23.538], [0.962, 4.656, 23.495], [6.207, 8.166, 23.468], [8.977, 2.902, 21.724], [9.715, 1.647, 16.021], [6.609, 9.939, 19.391], [3.965, 0.983, 18.027], [7.681, 6.153, 17.598], [10.351, 4.604, 19.936], [2.642, 6.283, 17.859], [6.249, 9.916, 21.514], [2.259, 6.407, 23.119], [6.806, 1.265, 15.727], [1.292, 6.433, 19.441], [9.097, 4.699, 18.33], [10.095, 1.154, 22.018], [9.129, 1.196, 17.968], [7.5, 9.908, 23.103], [2.668, 9.908, 17.841], [1.004, 9.908, 21.538], [10.41, 4.427, 15.067], [2.397, 4.604, 19.749], [2.259, 2.905, 23.118], [5.255, 9.89, 17.98], [10.092, 4.654, 22.021], [5.135, 8.018, 19.831], [7.5, 6.407, 23.105], [2.259, 9.907, 23.119], [8.976, 9.905, 21.722], [8.118, 8.127, 13.847], [2.443, 1.266, 19.475], [6.252, 2.906, 21.516], [1.252, 2.911, 19.446], [1.675, 8.24, 12.193], [8.067, 9.959, 17.881], [7.5, 2.904, 23.104], [3.407, 8.157, 23.535], [4.838, 4.659, 21.999], [6.447, 6.418, 19.488], [9.197, 8.228, 18.071], [1.004, 2.901, 21.536], [3.723, 2.908, 21.72], [0.886, 2.994, 15.979], [3.713, 4.61, 18.231], [2.365, 8.154, 19.648], [4.837, 8.161, 21.997], [4.84, 1.159, 21.998], [2.484, 0.549, 13.198], [0.963, 8.158, 23.496], [8.646, 4.654, 23.536], [10.381, 8.315, 19.781], [10.093, 8.157, 22.021], [7.625, 4.641, 19.688], [10.365, 1.153, 19.695], [10.254, 6.352, 18.115], [0.964, 1.158, 23.496], [8.65, 1.153, 23.537], [10.374, 3.117, 17.91], [8.977, 6.406, 21.726], [3.406, 4.658, 23.533], [7.654, 8.049, 19.452], [4.098, 7.563, 12.073], [2.522, 3.182, 14.595], [6.32, 4.666, 13.132], [5.214, 6.209, 17.702], [4.194, 0.652, 15.965], [7.796, 3.118, 17.526], [5.012, 2.911, 17.868], [3.815, 8.145, 18.069], [0.076, 9.965, 17.603], [7.043, 3.096, 15.86], [2.374, 3.204, 17.557], [1.69, 1.143, 15.708], [0.002, 5.399, 13.566], [8.519, 1.2, 14.175], [3.136, 1.426, 14.545], [9.289, 7.815, 16.165], [6.328, 7.466, 15.728], [0.714, 10.211, 15.844], [7.648, 1.317, 19.442], [0.16, 7.258, 14.011]]}, "structure_after_r2SCAN": {"cell_angstrom": [10.5, 10.5, 29.0], "elements": "Si Si Si O O Si O Si O O O O O Si O Si O Si O O O Si O O Si O O O O O Si Si Si O Si Si O Si O O O O Si O Si O O O O O Si Si O O O Si Si O O O Si O O Si O O O O O O O O Hf O O O Hf O O O O O O O O O O O Hf Hf O O O O Hf O Hf Hf Hf Hf Hf O O O O Hf O Hf O Hf Hf O O O O Hf O O Hf O Hf Hf Hf O O Hf Hf O Hf Hf O O O O Hf O O O O O O O O O Lu O Lu O O O O Lu O Al O O Al Lu Al O O Al O O", "tags": "10000010011110101010001000001111110011000001101000111111111011110110100012221221221222211111122111212121121212221121112221122111221221211122122111111111111111111111", "positions_angstrom": [[1.741, 7.926, 13.807], [4.351, 6.326, 9.045], [2.448, 8.462, 8.196], [2.838, 4.144, 6.356], [7.627, 9.33, 5.498], [5.653, 1.527, 7.945], [5.038, 0.865, 9.293], [7.677, 0.293, 6.192], [6.146, 0.677, 6.626], [1.566, 5.126, 12.971], [7.727, 3.171, 13.902], [3.844, 6.288, 10.55], [4.371, 9.428, 11.034], [7.079, 5.138, 6.298], [8.215, 0.227, 12.11], [1.261, 4.443, 6.606], [0.573, 6.483, 10.423], [0.442, 7.311, 6.546], [4.895, 1.52, 13.58], [1.574, 8.473, 6.812], [0.241, 3.421, 5.804], [9.214, 2.897, 6.121], [9.125, 5.394, 12.372], [8.537, 1.519, 5.462], [8.112, 7.9, 6.128], [5.745, 7.101, 8.886], [7.882, 7.853, 7.749], [10.353, 6.924, 7.997], [9.515, 4.685, 9.753], [5.895, 6.907, 12.938], [0.736, 8.07, 10.754], [9.466, 0.122, 11.112], [6.414, 5.971, 16.236], [6.23, 4.588, 15.457], [7.291, 6.694, 8.738], [4.309, 4.074, 7.034], [5.914, 9.475, 14.078], [6.549, 7.975, 13.93], [3.362, 9.729, 8.544], [4.557, 2.524, 7.347], [8.149, 4.062, 5.737], [8.451, 0.153, 7.61], [8.473, 1.536, 8.479], [9.962, 9.069, 10.971], [3.866, 10.43, 9.903], [7.405, 5.312, 7.89], [1.491, 8.616, 9.488], [3.285, 7.091, 8.11], [7.002, 2.208, 8.548], [9.685, 7.836, 5.694], [5.627, 0.503, 14.576], [8.471, 5.236, 10.877], [8.017, 6.666, 10.183], [0.162, 0.997, 11.917], [7.142, 4.369, 11.078], [9.445, 8.274, 14.398], [1.824, 1.245, 11.812], [9.187, 1.042, 9.834], [2.536, 0.728, 10.479], [4.376, 4.826, 8.469], [2.657, 3.962, 12.915], [1.593, 8.924, 15.057], [2.079, 2.843, 11.889], [0.146, 5.624, 9.045], [0.984, 4.418, 8.225], [4.18, 4.364, 12.78], [3.15, 7.242, 13.961], [9.368, 2.627, 7.719], [9.827, 9.847, 14.382], [7.318, 6.586, 5.564], [1.026, 5.926, 5.968], [5.529, 4.662, 6.109], [1.388, 9.857, 19.079], [3.789, 6.325, 21.413], [6.276, 1.079, 23.172], [3.789, 9.825, 21.415], [6.453, 2.824, 19.054], [6.319, 6.326, 21.216], [1.072, 6.321, 21.237], [5.146, 4.609, 19.554], [6.275, 4.577, 23.17], [3.477, 1.072, 23.233], [5.2, 1.061, 19.519], [8.716, 8.073, 23.236], [1.031, 4.572, 23.193], [6.276, 8.082, 23.166], [9.046, 2.818, 21.421], [9.944, 1.447, 15.724], [6.652, 9.847, 19.086], [4.011, 0.864, 17.693], [7.695, 5.983, 17.259], [10.403, 4.545, 19.618], [2.664, 6.204, 17.576], [6.318, 9.832, 21.212], [2.328, 6.323, 22.816], [6.967, 1.158, 15.272], [1.326, 6.362, 19.136], [9.152, 4.61, 17.969], [10.163, 1.07, 21.716], [9.186, 1.107, 17.708], [7.569, 9.824, 22.8], [2.744, 9.798, 17.601], [1.073, 9.824, 21.235], [10.367, 4.356, 14.975], [2.472, 4.547, 19.522], [2.328, 2.821, 22.816], [5.321, 9.784, 17.677], [10.16, 4.57, 21.718], [5.205, 7.925, 19.54], [7.569, 6.323, 22.803], [2.328, 9.823, 22.817], [9.045, 9.821, 21.419], [8.112, 8.034, 13.556], [2.478, 1.22, 19.142], [6.32, 2.822, 21.213], [1.303, 2.86, 19.162], [1.662, 8.238, 12.148], [8.101, 9.898, 17.619], [7.568, 2.82, 22.802], [3.476, 8.073, 23.232], [4.907, 4.575, 21.697], [6.521, 6.317, 19.173], [9.266, 8.196, 17.787], [1.073, 2.817, 21.234], [3.791, 2.824, 21.417], [0.986, 2.936, 15.772], [3.759, 4.556, 17.979], [2.42, 8.063, 19.371], [4.906, 8.076, 21.694], [4.908, 1.075, 21.696], [2.335, 0.536, 13.164], [1.032, 8.074, 23.193], [8.715, 4.57, 23.234], [10.448, 8.226, 19.518], [10.162, 8.073, 21.718], [7.698, 4.533, 19.357], [10.408, 1.063, 19.449], [10.275, 6.297, 17.809], [1.032, 1.074, 23.193], [8.718, 1.069, 23.235], [10.384, 2.977, 17.664], [9.046, 6.322, 21.424], [3.475, 4.574, 23.231], [7.718, 7.94, 19.128], [4.041, 7.646, 12.002], [2.555, 3.111, 14.41], [6.221, 4.573, 12.863], [5.251, 6.11, 17.422], [4.383, 0.588, 15.689], [7.842, 2.979, 17.174], [5.007, 2.83, 17.607], [3.867, 8.041, 17.767], [0.11, 9.908, 17.359], [7.102, 2.982, 15.504], [2.352, 3.273, 17.313], [1.911, 1.091, 15.722], [-0.052, 5.361, 13.475], [8.811, 1.317, 13.685], [3.226, 1.371, 14.385], [9.169, 7.829, 15.9], [6.339, 7.345, 15.447], [0.674, 10.317, 15.548], [7.699, 1.248, 19.16], [0.145, 7.2, 13.887]]}, "run_times": ["melt and quench of 2 cells with the learned potential PET-MAD, 64 runs (164 atoms): 1,995 to 9,779 s each on 4 vCPUs (AMD EPYC, Intel Xeon).", "r²SCAN relaxation, 128 runs (164 atoms): 112 to 1,323 s each on 16 vCPUs (AMD EPYC, Intel Xeon).", "HSE06 single point, 4 runs (164 atoms): 465 to 847 s each on 16 vCPUs (AMD EPYC, Intel Xeon)."]}